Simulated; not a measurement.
{"formula": "Pd2Si", "space_group": "P-62m", "property": "dilute substitutional solute", "of": {"solute": "Sb"}, "method": {"name": "r²SCAN supercell, relaxed in a fixed cell and corrected for its strain", "program": "dft", "known_error": "In pure non-magnetic metals, plain r²SCAN missed 22 measured heats of solution by 0.13 eV on average and up to 0.5, 32 changes of volume by 0.6 Å³ and up to 3.8, with transition metals' the worst, and 18 bindings with a vacancy by 0.07 eV and up to 0.2, and all three heats at saturation were 0.3 to 0.7 eV too high; no compound was checked."}, "notes": ["One atom of Sb took the place of one of Si or Pd in a supercell of 54 atoms that repeats every 9.5 Å, and the atoms were relaxed in the fixed cell. Each of four unlike sites was calculated.", "An element's sites are numbered in the order in which the structure lists them."], "structure": {"cell": {"a": 6.463, "c": 3.51}, "sites": [["Pd", "3f", 0.3937, 0, 0], ["Pd", "3g", 0.7355, 0, 0.5], ["Si", "1a", 0, 0, 0], ["Si", "2d", "1/3", "2/3", 0.5]], "relaxed_in": "r²SCAN", "starting_structure": "a measured one from the Crystallography Open Database"}, "values": {"replaces": "Si", "site": ["Si", "2d", "1/3", "2/3", 0.5], "heat_of_solution_from_its_element_eV": -0.56, "chemical_potential_of_the_replaced_atom_for_that_heat_from_its_element_eV": -1.28, "heat_of_solution_at_saturation_eV": null, "change_of_volume_Å3_per_solute_atom": 10.5}, "ground_state": {"method": "r²SCAN", "program": "dft", "energy_above_hull_meV_per_atom": 0, "magnetic_order": "none"}, "notes_on_the_results": {"notes": ["With the Sb on Pd1, a check fails. Of the 15 atoms over 5.3 Å away, it moves 1 by more than the 0.5 Å that is allowed. The largest such move is Si's 0.81 Å, so the supercell may be too small for it, or the crystal unstable. It seems to shift the Fermi level of so small a supercell, which can make its energy far too high. So any figure below for the heat at saturation is only as calculated, and doesn't count as a value.", "Its heat of solution on Si2 is −0.56 eV, counted from rhombohedral Sb (space group R-3m), so dissolving it gives off heat. That is for the growth of the host that favours the solute most, with a chemical potential, counted from the element at 0 K, of −1.28 eV for Si, in equilibrium with solid Pd₃Si from the Materials Project. The heat would be 0.37 eV on Si1, 0.97 eV on Pd1 and 2.79 eV on Pd2, in the growth that favours each. So those differences needn't be site preferences. The Sb prefers the site of Si2 to that of Pd1 by 2.16 eV where the host is grown poorest in Si, and the site of Si2 to that of Pd1 by 0.24 eV where it is poorest in Pd. At saturation the heat on Si2 is 0.03 eV, with chemical potentials, counted from the elements at 0 K, of −0.45 eV for Sb and −1.15 eV for Si, in equilibrium with solid Pd₆SiSb₂ from OQMD. That heat depends on how stable solid Pd₆SiSb₂ really is, for which only a predicted structure was used. The higher the heat at saturation, the less dissolves.", "With the Sb on Si2, relaxing moves the nearest atoms: 9 Pd by 0.14 Å outwards on average. The Sb ends 0.03 Å off the site, and as nearest neighbours has 9 Pd at 2.55 to 2.79 Å. By the cell's stress and the host's bulk modulus, each atom of Sb would swell the crystal by 10.5 Å³, or 74% of a mean atom's volume. For the fixed cell's strain, 0.06 eV has been taken off its energy there. For a large misfit, larger cells changed the heats by up to 0.2 eV in our three tests, and may change them by more. This state has no moments, and no run started with one on the solute.", "On Si1 the Sb would change the volume by +12.2 Å³, and has 9 Pd at 2.58 to 2.62 Å. On Pd2 it would change the volume by +15.7 Å³, and has 4 Si at 2.60 to 2.79 Å and 7 Pd at 2.71 to 3.06 Å.", "No site between the atoms was calculated. Each cell was relaxed again after the Sb had been pushed 0.3 Å off its place, so that no symmetry could hold it. That lowered the cell's energy by 0.71 eV for the lone Sb on Pd1 and 0.03 eV for the lone Sb on Pd2, and the results above are for those forms. A lower form may still have been missed. Zero-point motion and the entropy of vibrations are left out."]}, "run_times": {"this_property": ["Choice of a supercell: 2 s on 16 vCPUs (AMD EPYC).", "r²SCAN single point, 3 runs (9 atoms, 1,458 k-points): 24 to 33 s each on 4 vCPUs, summing to 87 s.", "r²SCAN single point, 12 runs (54 atoms): from 52 s (3×3×3 k-mesh, spin-polarised) to 6.4 min (243 k-points) on 16 vCPUs (AMD EPYC), summing to 35 min.", "r²SCAN relaxation in a fixed cell, 14 runs (54 atoms, 3×3×3 k-mesh): from 39 s (5 steps) to 2.9 min (10 steps) on 16 vCPUs (AMD EPYC), summing to 21 min.", "Together these used 15 vCPU-hours.", "Its runs, timed or not, include those on the perfect crystal, but not any shared ones behind its elements' energies and its competing phases."]}}